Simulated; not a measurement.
{"formula": "Sc4AgZn2Ga", "space_group": "R-3m", "property": "Bader charges", "method": {"name": "r²SCAN, with Bader's analysis of the density", "program": "our DFT code", "known_error": "In our tests on over 100 crystals, our DFT code's and VASP's mean charges of an element differed by 0.01 e in the median, and by about 0.3 e at most, in perchlorates, where our DFT code's match a calculation with all the electrons."}, "notes": ["Sites are numbered by element in the order of the structure's list, and are given only where an element's atoms differ by 0.05 e or more.", "A Bader charge is not an oxidation state: in a salt it's usually smaller, and in an alloy it also counts how the atoms share the space.", "Our own script averages the atoms' charges, and gives any maximum of the density on a bond between two like atoms of a non-metal or metalloid to those atoms.", "Electrons between the atoms, as in an electride, count as an atom's unless the density has a maximum there."], "structure": {"cell": {"a": 4.746, "c": 23.266}, "sites": [["Sc", "6c", 0, 0, 0.1267], ["Sc", "6c", 0, 0, 0.3766], ["Ag", "3a", 0, 0, 0], ["Zn", "6c", 0, 0, 0.2522], ["Ga", "3b", 0, 0, 0.5]], "relaxed_in": "r²SCAN", "starting_structure": "a calculated one from the Alexandria database"}, "values": {"mean_charges_e": {"Sc": 1.47, "Ag": -1.65, "Zn": -1.25, "Ga": -1.72}, "charges_of_unlike_sites_e": {"Sc1": 1.44, "Sc2": 1.49}, "mean_basin_volumes_Å3": {"Sc": 12.2, "Ag": 27.6, "Zn": 23.7, "Ga": 27.5}}, "ground_state": {"method": "r²SCAN", "program": "our DFT code", "energy_above_hull_meV_per_atom": 17, "magnetic_order": "none"}, "run_times": {"this_property": ["Our DFT code, r²SCAN single point with Bader charges (8 atoms, 784 k-points): 20 s on 4 vCPUs (AMD EPYC)."]}}